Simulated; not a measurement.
{"formula": "CaMnO3", "space_group": "R-3", "property": "lattice thermal conductivity", "of": {"temperature_K": 600}, "method": {"name": "the phonons' Boltzmann equation with three-phonon, four-phonon and isotope scattering but none by spins, and wave-like tunnelling between branches, on forces from r²SCAN+U", "program": "The DFT code, phono3py 4.13 and FourPhonon 1.3, with our own scripts for the force constants", "known_error": "In our test of r²SCAN near 300 K on 44 crystals that are bonded in three dimensions, it lay typically 13% above single crystals' measured values and 50% above polycrystals', and one in ten was off by a factor of 2. None of those was a metal or a magnet, or held hydrogen."}, "notes": ["The crystal is taken as perfectly ordered, and any mixing of its elements on one kind of site, as in a solid solution, would usually lower the conductivity, and greatly if their masses differ widely.", "The conductivity is a mean over directions, for the perfect lattice as it is at 0 K, whether or not that survives to this temperature.", "The force constants were fitted to the forces in 142 randomly displaced supercells, with Born charges found by perturbation theory with PBEsol+U, on the crystal as relaxed in that, with a U of 3.9 eV on Mn.", "The forces are those of the antiferromagnetic state that was calculated, at 0 K. Heat that the spins carry is left out, and so is their scattering of phonons. That scattering would lower the lattice's part, above all where the spins are disordered. In our test at 300 K, MnF₂, MnO and MnTe, and NiO and Fe₂O₃ with a U, came out at 0.7 to 1.4 times their measured conductivities, but Cr₂O₃ at 3.4 times.", "The strongest bonds set the cubic forces' share, which says little of a loosely held atom.", "The carriers' medians are weighted by the heat that each mode carries, and that of the free path needn't be the product of the other two. These medians follow whichever modes still carry the heat, so more scattering can raise them.", "Branches are counted from the lowest at each wavevector.", "The phonons' mesh has 1,089 wavevectors, and a listed mode's share of the heat is that of all its equivalent wavevectors together. The modes nearest Γ also stand for the longer waves that the mesh misses, so their shares, and those of the lowest frequencies, depend on the mesh.", "Tunnelling between branches is in the conductivity, and is left out of the shares of the heat and of the medians.", "The heat capacity and the diffusivity too are the vibrations' alone.", "Wavevectors q are in the reciprocal axes of the conventional cell.", "The remaining notes are on the crystal's structure and ground state.", "In our tests on oxides, the gap in r²SCAN with a U missed measured ones by 0.5 eV on average, and was about as often too wide as too narrow.", "r²SCAN+U can choose the wrong magnetic order, or give one to a crystal that really has none."], "caution": "The crystal's structure or ground state is in some doubt; see the notes after the results.", "structure": {"cell": {"a": 5.159, "c": 15.006}, "sites": [["Ca", "6c", 0, 0, 0.1341], ["Mn", "6c", 0, 0, 0.3381], ["O", "18f", 0.0115, 0.3972, 0.9286]], "relaxed_in": "r²SCAN+U (U = 1.7 eV on Mn)", "starting_structure": "a calculated one from the Open Quantum Materials Database"}, "values": {"conductivity_W_per_m_K": 4.8, "conductivity_by_axis_W_per_m_K": {"a": 5.2, "b": 5.2, "c": 3.9}, "isotopically_pure_conductivity_W_per_m_K": 4.8, "conductivity_in_100_nm_grains_W_per_m_K": 3.8, "conductivity_by_axis_within_one_100_nm_grain_W_per_m_K": {"a": 4.2, "b": 4.2, "c": 3.0}, "frequency_below_which_heat_is_carried_in_100_nm_grains_cm-1": {"50%": 96, "90%": 288}, "percent_of_heat_by_the_lowest_three_branches_in_100_nm_grains": 69, "lattice_thermal_diffusivity_mm2_per_s": 1.4, "isochoric_heat_capacity_MJ_per_m3_K": 3.32, "heat_carriers": {"median_free_path_nm": 15, "median_speed_km_per_s": 4.0, "median_lifetime_ps": 3.6, "percent_of_heat_capacity_that_carries_half_the_heat": 0.79}, "frequency_below_which_heat_is_carried_cm-1": {"50%": 78, "90%": 249}, "percent_of_heat_by_frequency_cm-1": {"0 to 50": 19, "50 to 100": 43, "100 to 150": 14, "150 to 200": 8, "200 to 250": 6, "250 to 300": 3, "300 to 350": 2, "350 to 400": 1, "over 400": 4}, "percent_of_heat_by_branch": {"1": 22, "2": 27, "3": 27, "4": 5, "5": 3, "6": 2, "7 to 30": 14}, "modes_that_carry_the_most_heat": [{"branch": 3, "at": "q = (1/11, 0, 0)", "equivalent_wavevectors": 6, "frequency_cm-1": 54, "speed_km_per_s": 7.8, "lifetime_ps": 20, "percent_of_heat": 9.7}, {"branch": 2, "at": "q = (1/11, 0, 0)", "equivalent_wavevectors": 6, "frequency_cm-1": 31, "speed_km_per_s": 4.6, "lifetime_ps": 21, "percent_of_heat": 3.6}, {"branch": 2, "at": "q = (1/11, 0, 1/3)", "equivalent_wavevectors": 6, "frequency_cm-1": 42, "speed_km_per_s": 4.3, "lifetime_ps": 20, "percent_of_heat": 2.8}, {"branch": 2, "at": "q = (0, 1/11, 1/3)", "equivalent_wavevectors": 6, "frequency_cm-1": 44, "speed_km_per_s": 4.5, "lifetime_ps": 18, "percent_of_heat": 2.8}, {"branch": 1, "at": "q = (0, 1/11, 1/3)", "equivalent_wavevectors": 6, "frequency_cm-1": 39, "speed_km_per_s": 4.3, "lifetime_ps": 18, "percent_of_heat": 2.6}, {"branch": 3, "at": "q = (0, 0, 1/3)", "equivalent_wavevectors": 2, "frequency_cm-1": 52, "speed_km_per_s": 6.8, "lifetime_ps": 16, "percent_of_heat": 2.5}, {"branch": 3, "at": "q = (1/11, 0, 1/3)", "equivalent_wavevectors": 6, "frequency_cm-1": 75, "speed_km_per_s": 7.4, "lifetime_ps": 5.5, "percent_of_heat": 2.3}, {"branch": 3, "at": "q = (0, 1/11, 1/3)", "equivalent_wavevectors": 6, "frequency_cm-1": 73, "speed_km_per_s": 7.2, "lifetime_ps": 4.7, "percent_of_heat": 1.9}], "heat_capacity_weighted_anharmonic_linewidth_percent_of_frequency": 3.8, "cubic_forces_at_classical_thermal_displacements_percent_of_harmonic": 19, "four_phonon_percent_of_heat_carrying_phonons_scattering": 7, "tunnelling_percent_of_conductivity": 14}, "ground_state": {"method": "r²SCAN+U", "program": "dft", "energy_above_hull_meV_per_atom": 52, "magnetic_order": "antiferromagnetic"}, "notes_on_the_results": {"notes": ["The conductivity would be 7% higher without four-phonon scattering, and 1% lower in the relaxation-time approximation.", "Our own correction for the longest sound waves, which phono3py's mesh samples poorly, gives 12% of the conductivity.", "The grains' walls are taken to scatter every phonon. The conductivity in grains includes 0.65 W/(m K) of tunnelling, which was calculated again with the walls' scattering added to the modes' widths. The values by axis within one grain include tunnelling.", "Tunnelling isn't calculated again for the mean values without four-phonon scattering and with one isotope of each element, but is held at 0.65 W/(m K).", "By the fitted force constants, the lowest optical mode at Γ is 205 cm⁻¹, moving the atoms mostly along c, with 86% of its kinetic energy on Ca; and the lowest mode of the waves that double the cell, at q = (1/2, 0, 1/2), is 36 cm⁻¹, moving the atoms mostly perpendicular to c, with 43% of its kinetic energy on O, 36% on Ca and 21% on Mn. Under 40 cm⁻¹ the fit can be off by tens of cm⁻¹, and can hide a weak instability. A mode can be low because its atoms are heavy, so these shares needn't show which atom is held most loosely.", "A separate calculation of its harmonic spectrum, by frozen waves, found no imaginary mode at its own wavevectors.", "The remaining notes are on the crystal's structure and ground state.", "Another structure of this formula, one from the Materials Project in space group Pnma, lies 40 meV per atom below the crystal."]}, "run_times": {"this_property": ["Drawing of randomly displaced supercells: 2 s on 4 vCPUs (AMD EPYC).", "r²SCAN+U single point, 110 runs (spin-polarised): from 6 s to 43 s (both of those: 50 atoms, 9 k-points) on 16 vCPUs, summing to 33 min.", "r²SCAN+U single point, 36 runs (30 atoms, spin-polarised): from 24 s (9 k-points) to 51 s (12 k-points) on 4 vCPUs (Intel Xeon), summing to 22 min.", "PBEsol+U single point, 2 runs (10 atoms, spin-polarised): 10 s (98 k-points) and 34 s (7×7×7 k-mesh) on 4 vCPUs (Intel Xeon).", "PBEsol+U relaxation (10 atoms, 98 k-points, spin-polarised, 6 steps): 18 s on 4 vCPUs (Intel Xeon).", "PBEsol+U single point with band energies (10 atoms, 7×7×7 k-mesh, bands at 92 k-points, spin-polarised): 15 s on 16 vCPUs (Intel Xeon).", "PBEsol+U single point with band energies, 2 runs (10 atoms, 7×7×7 k-mesh, spin-polarised): 39 s (bands at 30 k-points) and 54 s (bands at 52 k-points) on 4 vCPUs (Intel Xeon).", "PBEsol+U DFPT permittivity and Born charges with their ground state (10 atoms, 162 k-points, further k-points of its own for the field's response, spin-polarised): 28 s on 16 vCPUs (Intel Xeon).", "phono3py and FourPhonon, phonon Boltzmann transport with three-phonon scattering and randomly sampled four-phonon processes, after a fit of force constants to given forces (10 atoms, 1,089 three-phonon q-points): 4.2 min on 16 vCPUs (AMD EPYC).", "Together these used 12 vCPU-hours."]}}